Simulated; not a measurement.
{"formula": "Li4GdTcO6", "space_group": "C2", "property": "band gap", "method": {"name": "HSE06, without phonons or spin–orbit coupling", "program": "dft", "known_error": "In our one test on a magnet of a 4d or 5d metal HSE06's gap was about 2 eV wider than the measured one, and in 44 magnetic insulators of 3d metals it missed by 0.7 eV on average."}, "notes": ["Whether the gap is direct is judged in the zone of the magnetic cell, which is twice as large as the crystal's primitive cell and folds its bands.", "HSE06 with spin–orbit coupling isn't set up here for magnets.", "The remaining notes are on the crystal's structure and ground state.", "r²SCAN can choose the wrong magnetic order, or give one to a crystal that really has none."], "caution": "Some of these results are doubtful; see the notes after them.", "structure": {"cell": {"a": 5.31, "b": 9.728, "c": 5.158, "beta": 107.11}, "sites": [["Li", "2a", 0, 0, 0], ["Li", "2a", 0, 0.3367, 0], ["Li", "2a", 0, 0.5941, 0], ["Li", "2b", 0, 0.1159, 0.5], ["Gd", "2b", 0, 0.7986, 0.5], ["Tc", "2b", 0, 0.4666, 0.5], ["O", "4c", 0.2055, 0.327, 0.7367], ["O", "4c", 0.2437, 0.471, 0.2607], ["O", "4c", 0.2157, 0.6121, 0.7261]], "relaxed_in": "r²SCAN", "starting_structure": "a calculated one from the Open Quantum Materials Database"}, "values": {"band_gap_eV": 1.88, "gap_type": "indirect", "least_direct_gap_eV": 1.92, "band_gap_with_spin_orbit_eV": null}, "ground_state": {"method": "r²SCAN", "program": "dft", "energy_above_hull_meV_per_atom": 71, "band_gap_eV": 0.54, "magnetic_order": "antiferromagnetic", "kind_of_order_is_decided_in_this_method": false}, "notes_on_the_results": {"notes": ["HSE06 can hold up moments and open a false gap in a compound of a 4d or 5d metal that is really a metal, as many ruthenates and molybdates are.", "The remaining notes are on the crystal's structure and ground state.", "The magnetic order is undecided, since the lowest states are too close to rank with confidence.", "The gap depends on the order: in r²SCAN and on the same k-points, another state, with a net moment of 5.0 μB per formula unit, has a gap that is 0.21 eV narrower."]}, "run_times": {"this_property": ["HSE06 single point with band energies (24 atoms, 30 k-points, bands at 8 k-points, spin-polarised): 41 s on 16 vCPUs (AMD EPYC)."]}}